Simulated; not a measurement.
{"formula": "Ag4(SO4)Te", "space_group": "P2_13", "property": "electronic permittivity and Born charges", "method": {"name": "HSE06 perturbation theory, with the ions held, on the structure from r²SCAN", "program": "dft", "known_error": "In our tests of HSE06 on 19 crystals without moments, the electronic permittivity was typically 2% from the measured one, and at worst 35% too low."}, "notes": ["Those differ slightly, which adds to the error of any difference between the runs, and can by itself fail a check.", "The indices and the reflectance, at normal incidence, hold well below the gap and above the vibrations, and the polarisability is by Clausius and Mossotti's relation.", "Tensors have x along a and y in the plane of a and b, and a Born tensor is that of the atom at its site's listed position, with a row for each direction of the field. An element's sites are numbered in the structure's order.", "The structure's stability wasn't tested in HSE06.", "The values leave out spin–orbit coupling.", "The remaining notes are on the crystal's structure and ground state.", "r²SCAN puts Cu's and Ag's filled d levels too high, so such a compound's gap is typically 0.8 to 1.5 eV too narrow, and can close."], "caution": "Some of these results are doubtful; see the notes after them.", "values": {"electronic_permittivity": 5.79, "refractive_index": 2.41, "principal_refractive_indices": [2.407, 2.407, 2.407], "birefringence": 0.0, "reflectance_below_the_gap": 0.171, "electronic_polarisability_Å3_per_formula_unit": 24.5, "electronic_permittivity_tensor": [[5.79, 0, 0], [0, 5.79, 0], [0, 0, 5.79]], "born_charges_e": [{"site": "Ag1", "mean": 1.56, "tensor": [[1.56, 0.05, 0.02], [0.02, 1.56, 0.05], [0.05, 0.02, 1.56]]}, {"site": "Ag2", "mean": 0.96, "tensor": [[0.95, -0.23, -0.04], [-0.23, 1.03, -0.18], [-0.06, -0.15, 0.91]]}, {"site": "Te", "mean": -0.81, "tensor": [[-0.81, 0.57, 0.15], [0.15, -0.81, 0.57], [0.57, 0.15, -0.81]]}, {"site": "S", "mean": 4.11, "tensor": [[4.11, 0.82, -0.31], [-0.31, 4.11, 0.82], [0.82, -0.31, 4.11]]}, {"site": "O1", "mean": -1.89, "tensor": [[-1.89, -0.9, -0.7], [-0.7, -1.89, -0.9], [-0.9, -0.7, -1.89]]}, {"site": "O2", "mean": -1.96, "tensor": [[-2.24, -0.76, -0.7], [-0.31, -1.68, -0.08], [-0.31, -0.44, -1.95]]}]}, "structure": {"cell": {"a": 8.741}, "sites": [["Ag", "4a", -0.0093, -0.0093, -0.0093], ["Ag", "12b", 0.0256, 0.0976, 0.2919], ["Te", "4a", 0.6791, 0.6791, 0.6791], ["S", "4a", 0.3737, 0.3737, 0.3737], ["O", "4a", 0.2769, 0.2769, 0.2769], ["O", "12b", 0.0395, 0.5127, 0.7799]], "relaxed_in": "r²SCAN", "starting_structure": "a calculated one from the Materials Project"}, "ground_state": {"method": "r²SCAN", "program": "dft", "energy_above_hull_meV_per_atom": 0, "magnetic_order": "none"}, "notes_on_the_results": {"notes": ["The field's k-mesh was a little too coarse. So HSE06's response is corrected by two thirds of the change that r²SCAN shows from that mesh to a converged one, since HSE06's electronic permittivity changed by about that share in our tests. Uncorrected, the mean electronic permittivity is 5.78.", "Where the gap without exact exchange is narrow or closed, as it is here, HSE06's electronic permittivity can be far off.", "The remaining notes are on the crystal's structure and ground state.", "The crystal's relaxation moved far from the starting structure."]}, "run_times": {"this_property": ["HSE06 single point (40 atoms, 3×3×3 k-mesh): 2.0 min on 16 vCPUs (AMD EPYC).", "HSE06 DFPT permittivity and Born charges with their ground state (40 atoms, 3×3×3 k-mesh): 3.6 h on 32 vCPUs (AMD EPYC).", "r²SCAN DFPT permittivity and Born charges with their ground state (40 atoms, 3×3×3 k-mesh): 3.9 min on 16 vCPUs (AMD EPYC).", "r²SCAN DFPT permittivity and Born charges with their ground state (40 atoms, 32 k-points, further k-points of its own for the field's response): 2.0 min on 16 vCPUs (AMD EPYC).", "Together these used 118 vCPU-hours."]}}